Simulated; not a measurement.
{"formula": "YScIrPd", "space_group": "F-43m", "property": "orbital make-up of the electronic states", "method": {"name": "r²SCAN, with Löwdin's projections of the states", "program": "our DFT code", "known_error": "In our tests on 61 crystals, our DFT code and VASP agreed within 0.05 eV on a centre and 1 point on a share nine times in ten, but another choice of orbitals often changes a share by 10 to 60% of itself, and typically moves a centre by 0.1 eV, or by 0.3 for an early metal's d and 0.7 for a metal's p."}, "notes": ["Our DFT code projects the states on free atoms' orbitals, made orthogonal by Löwdin's method, and our own script averages over energy, so counts and shares are approximate.", "A shell's centre is the mean energy of the middle 80% of its filled states, over all its element's atoms, and its marks are the means around their 10% and 90% points. Its count includes its share of the bonds, so a formally empty shell has one too.", "Energies are from the Fermi level, and states are counted down to −12 eV, or −17 for Y 4d and Sc 3d. A shell may have gaps between its marks, so its centre is a mean and needn't be a level. Weight in a distant band can pull a mark far out, and the centre too.", "Densities of states are of both spins, and are converged to about 5%, except beside narrow peaks and in dips. Those at the Fermi level are averaged over about 0.1 eV, so beside a steep edge they take in its tail.", "The rest of the states lies in shells that aren't named, such as most elements' outer s, or in no orbital, as between the atoms. Most metals' empty p shells aren't projected on, so their neighbours' counts and shares take in part of that weight.", "The d shells of Y and Sc are wide enough to take in part of the neighbours' states, so their weight in the filled states and at the Fermi level can be too high.", "These states are calculated without spin–orbit coupling, which would split Ir 5d."], "values": {"filled_shells": {"Y 4d": {"electrons_per_atom": 2.2, "centre_eV": -2.97, "lower_mark_eV": -4.7, "upper_mark_eV": -0.6}, "Sc 3d": {"electrons_per_atom": 1.7, "centre_eV": -2.59, "lower_mark_eV": -4.4, "upper_mark_eV": -0.5}, "Ir 5d": {"electrons_per_atom": 8.1, "centre_eV": -2.75, "lower_mark_eV": -4.1, "upper_mark_eV": -1.8}, "Pd 4d": {"electrons_per_atom": 9.3, "centre_eV": -3.59, "lower_mark_eV": -4.4, "upper_mark_eV": -2.1}}, "states_at_the_fermi_level_per_eV_per_atom": 0.46, "mean_states_per_eV_per_atom_in_ranges_from_the_fermi_level": {"−1.5 to 0 eV": 0.42, "−0.3 to 0 eV": 0.45, "0 to 0.3 eV": 0.52, "0 to 1.5 eV": 0.79}, "shares_at_the_fermi_level_percent": {"Sc 3d": 24, "Y 4d": 23, "Ir 5d": 14, "Pd 4d": 11, "the rest": 29}, "states_at_the_fermi_level_per_eV_per_atom_of_its_element": {"Y 4d": 0.43, "Sc 3d": 0.44, "Ir 5d": 0.25, "Pd 4d": 0.2}}, "structure": {"cell": {"a": 6.71}, "sites": [["Y", "4a", 0, 0, 0], ["Sc", "4b", 0.5, 0.5, 0.5], ["Ir", "4c", 0.25, 0.25, 0.25], ["Pd", "4d", 0.75, 0.75, 0.75]], "relaxed_in": "r²SCAN", "starting_structure": "a calculated one from the Alexandria database"}, "ground_state": {"method": "r²SCAN", "program": "our DFT code", "energy_above_hull_meV_per_atom": 79, "magnetic_order": "none"}, "notes_on_the_results": {"notes": ["Within 1.5 eV of the Fermi level the density of states, per eV and atom and averaged over about 0.1 eV, is highest (1.20) at +1.40 eV. Within 1.5 eV of the Fermi level it is lowest (0.18) at −0.65 eV."]}, "run_times": {"this_property": ["Our DFT code, r²SCAN single point with density of states (4 atoms, 9×9×9 k-mesh, 17×17×17 k-mesh for the density of states): 24 s on 4 vCPUs (Intel Xeon)."]}}